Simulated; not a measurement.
{"formula": "ZnPdGaO4", "space_group": "C2/m", "property": "altermagnetism and spin splitting", "method": {"name": "r²SCAN", "program": "dft", "known_error": "Its classing of a given order agreed with a second analysis for all 137 antiferromagnets in our tests, so it is as sure as the calculated order and structure."}, "notes": ["These values belong to the calculated collinear order, which may well not be the real one, and another order would have others.", "The remaining notes are on the crystal's structure and ground state.", "Without a U, r²SCAN can turn an insulating oxide or halide with moments into a metal.", "r²SCAN can give a metal moments that are too large, or that the real one lacks, and can choose the wrong order."], "structure": {"cell": {"a": 10.256, "b": 6.074, "c": 6.03, "beta": 125.04}, "sites": [["Zn", "4i", 0.3789, 0, 0.6223], ["Pd", "4e", 0.25, 0.25, 0], ["Ga", "2a", 0, 0, 0], ["Ga", "2c", 0, 0, 0.5], ["O", "4i", 0.2276, 0, 0.7138], ["O", "4i", 0.236, 0, 0.2144], ["O", "8j", 0.0091, 0.2236, 0.7611]], "relaxed_in": "r²SCAN", "starting_structure": "a calculated one from the Alexandria database"}, "values": {"is_altermagnet": false, "largest_spin_moment_within_a_sphere_μB": 0.54, "best_other_order_less_best_altermagnet_meV_per_magnetic_atom": -26}, "ground_state": {"method": "r²SCAN", "program": "dft", "energy_above_hull_meV_per_atom": 84, "magnetic_order": "antiferromagnetic"}, "notes_on_the_results": {"notes": ["In the calculated order, spins are parallel out to 3.04 Å, and opposed in all of the Pd–Pd pairs at 5.13 Å and in none at 5.21 Å. The real crystal's pattern can be another.", "It isn't an altermagnet, since a translation takes one spin's atoms to the other's, which makes the two spins' bands the same at every k-point. Of the orders that were searched, the best altermagnet lies 26 meV per Pd higher. That compares the best order of each sort on the structure and k-points of the search's rougher runs, and so leaves out what each gains by relaxing.", "The remaining notes are on the crystal's structure and ground state.", "The crystal's relaxation began in space group Imma with 14 atoms in the primitive cell, and didn't keep that symmetry."]}}